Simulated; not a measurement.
{"step": "RuH2(PF3)3* → RuH(PF3)3* + H*", "face": "RuAl(110)", "about": "Part of a network of reactions for the thermal atomic layer deposition of RuAl on itself. The slab was cut from the crystal at rev-vdW-DF2's lattice (a = 2.993 Å), and is 6.3 Å thick, with its lowest 50% of atoms held and Al and Ru outermost. In rev-vdW-DF2 its surface energy is 42% above that of the lowest face that was tried, (100), at chemical potentials midway between those of the film's equilibria with its two neighbouring solids. In rev-vdW-DF2's tests of this slab with Cl, CO and an adatom, a finer k-mesh than the energies' moved an energy of adsorption by up to 0.007 eV (0.4%), a wider cell (where the site was the same) by 0.01 eV (0.6%), and more held layers by 0.05 eV (2.7%), where the percentages are of those energies' mean size. The clean slab has no moment in rev-vdW-DF2, but r²SCAN+rVV10 has a magnetic state that is 1 meV an atom lower, which isn't used.", "method": "Plane-wave PAW DFT in our DFT code. rev-vdW-DF2 made the structures and vibrations, from starts that learned potentials proposed, and r²SCAN+rVV10, optB88-vdW and RPBE are single points on those structures. optB88-vdW is close kin to rev-vdW-DF2, so their agreement shows little, and RPBE has no dispersion, so it binds large fragments too weakly. A star marks what is adsorbed. Each fragment is alone in its cell on a clean face, where a film that grows is crowded and rough. Energies are electronic, with no zero-point energy unless they say so. The slab is Al56Ru56, with its lowest 56 atoms held, in a cell of 1.77 nm² by 25 Å, with a dipole correction. Its k-mesh is 2×2 shifted for structures and 3×3 shifted for energies, which are extrapolated from a Gaussian smearing of 0.2 eV. Each energy had a search for lower electronic states. rev-vdW-DF2's also tested for a magnet, and the other methods have spin only where it found one. Wavenumbers are with the slab held still, so by the reduced mass the stretch of a bond to one of its atoms is too low, by up to about half where that atom is much the lighter. Reactants and products are each at their lowest found, and apart, from runs that aren't among those timed here. Atoms count as bonded within 1.22 times the sum of their covalent radii plus 0.1 Å, and hollows of different stacking aren't told apart.", "search": "The learned potential PET-MAD began 18 scans and 40 guesses with the bonds half made, and refined the lowest, which it also tried at 24 other places. Another learned potential climbed from 32 copies of the lowest tops. DFT tried 4 of the lowest paths, and a lower one may exist. Moves between sites and conformers are taken to be faster than the step. One calculator jumped between all these structures, which is the likely cause of any warning on its trajectory's energy.", "known_errors": ["Against 15 barriers of small molecules on Ru, Rh, Ir and NiAl, derived from measurements (three are those of functionals that match molecular beams, one of them RPBE), the mean absolute error was 0.41 eV (46% of the mean size) in rev-vdW-DF2, 0.50 (55%) in r²SCAN+rVV10, 0.35 (39%) in optB88-vdW and 0.16 (18%) in RPBE. On average rev-vdW-DF2 put the 7 from the gas 0.56 eV (77%) too low, the 5 splittings on the surface 0.29 eV (31%) too low and the 3 recombinations 0.28 eV (22%) too high. In rev-vdW-DF2, 29 differences between them of over 0.2 eV (0.87 on average) were 58% off, and 86% had the right sign. So rev-vdW-DF2 missed our pass mark (0.2 eV and 25%, with differences under 50% off and 85% right in sign). RPBE met it. Trends between faces are barely tested. No measured case had a halogen, a precursor or a large ligand, or was on Mo or a silicide.", "In all 26 whole reactions that were checked against tabulated enthalpies (of metal halides, carbonyls and RuO₄), all four methods put the way from the gaseous precursor to the film too far uphill, by a mean 1.6 to 1.9 eV a molecule (47% to 57% of the mean size). Their spread doesn't show this error, and how it's shared among the steps is unknown.", "A random 162 steps were searched again on PET-MAD alone, about three times as hard and from another seed. In rev-vdW-DF2 its top was over 0.1 eV lower (about 14% of a typical barrier) in 24, and that much higher in 11. Only 10 of the lower ones were converged saddles that lead to the products, and those were at most 0.5 eV lower.", "As a test of the program alone, VASP made r²SCAN+rVV10 single points on the same structures for 1099 steps of smaller fragments without spin. Its barriers differed from our DFT code's by a mean 0.004 eV (0.6% of their mean size), and by at most 0.03."], "outcome": "The top is a saddle that was converged on DFT's forces, with a negative curvature along its mode. DFT relaxations from its two sides gave the structures before and after it. Those could stop at 0.05 eV/Å, so either may be a shelf and no true minimum.", "top_above_the_reactants_eV": {"rev-vdW-DF2": 0.01, "r²SCAN+rVV10": -0.01, "optB88-vdW": 0.02, "RPBE": 0.03, "range": "0.04 eV, of values near zero (0.03 eV without RPBE)"}, "reaction_energy_eV": {"rev-vdW-DF2": -0.27, "r²SCAN+rVV10": -0.32, "optB88-vdW": -0.26, "RPBE": -0.24, "range": "0.08 eV, 29% of their mean size (0.06 eV without RPBE)", "signs": "agree"}, "rates": {"about": "By transition-state theory, at kT/h over the highest in free energy of the top and the two sides, with no tunnelling, diffusion or count of equivalent paths. Where two fragments meet, a constant is per site, and is to be multiplied by both coverages. The adsorbate's atoms vibrate harmonically on a rigid slab, with imaginary modes and those under 50 cm⁻¹ raised to that, which understates the entropy of what is loosely bound.", "°C": [200, 300, 400], "forward": {"rev-vdW-DF2_zero_point_change_to_the_top_eV": -0.04, "rev-vdW-DF2_prefactor_over_the_top_at_300_°C_per_s": "8.0e+12", "log10_rate_constant_per_s": {"rev-vdW-DF2": [13.0, 13.1, 13.1], "r²SCAN+rVV10": [13.0, 13.1, 13.1], "optB88-vdW": [13.0, 13.1, 13.1], "RPBE": [13.0, 13.0, 13.0], "range": [0.0, 0.1, 0.1], "range_without_RPBE": [0.0, 0.0, 0.0]}}, "backward": {"rev-vdW-DF2_zero_point_change_to_the_top_eV": -0.03, "rev-vdW-DF2_prefactor_over_the_top_at_300_°C_per_s": "5.8e+12", "log10_rate_constant_per_s": {"rev-vdW-DF2": [9.9, 10.5, 10.9], "r²SCAN+rVV10": [9.4, 10.1, 10.6], "optB88-vdW": [10.0, 10.6, 11.0], "RPBE": [10.2, 10.7, 11.0], "range": [0.8, 0.6, 0.4], "range_without_RPBE": [0.6, 0.5, 0.4]}}}, "in_rev-vdW-DF2": {"apart": {"RuH2(PF3)3*": "Ru to 2 Al and 2 Ru; H to 1 Al and 1 Ru (×2)", "RuH(PF3)3*": "Ru to 2 Al and 2 Ru; H to 1 Ru", "H*": "H to 2 Ru"}, "along_the_path": {"before": {"eV_against_the_top_on_the_structures_mesh": -0.01, "parting_Ru1–H15_Å": 1.9, "bonded": "Ru to 2 Al and 2 Ru; H to 1 Al and 1 Ru (×2)"}, "top": {"eV_against_the_top_on_the_structures_mesh": 0.0, "parting_Ru1–H15_Å": 2.06, "bonded": "Ru to 2 Al and 2 Ru; H to 1 Al and 1 Ru (×2)"}, "after": {"eV_against_the_top_on_the_structures_mesh": -0.22, "parting_Ru1–H15_Å": 3.33, "bonded": "Ru to 2 Al and 2 Ru; H to 1 Ru; H to 1 Al and 2 Ru"}}, "at_the_top": {"bonds_to_the_slab_Å": {"Ru1–Al(s)": [2.64, 2.73], "Ru1–Ru(s)": [2.98, 3.01], "H14–Ru(s)": [1.78], "H14–Al(s)": [2.0], "H15–Ru(s)": [1.76], "H15–Al(s)": [1.97]}, "own_bonds_Å": {"Ru1–P3": 2.21, "F2–P3": 1.58, "P3–F4": 1.58, "P3–F5": 1.6, "Ru1–P7": 2.23, "F6–P7": 1.59, "P7–F8": 1.58, "P7–F9": 1.59, "Ru1–P11": 2.2, "F10–P11": 1.6, "P11–F12": 1.58, "P11–F13": 1.58, "Ru1–H14": 1.92}, "bader_charge_e": -1.21, "bader_charges_e": {"Ru1": -0.3, "F2": -0.81, "P3": 2.32, "F4": -0.79, "F5": -0.82, "F6": -0.8, "P7": 2.36, "F8": -0.79, "F9": -0.8, "F10": -0.82, "P11": 2.34, "F12": -0.79, "F13": -0.81}, "work_function_eV": {"clean": 4.91, "with_it": 5.23}, "d_band_centre_of_the_bonded_atoms_when_clean_eV": -0.83, "largest_move_of_a_slab_atom_Å": 0.11, "wavenumbers_cm-1": "275i 26 29 30 37 53 55 57 58 64 79 82 119 179 185 189 202 207 210 277 290 304 325 332 350 357 368 376 480 486 497 611 735 749 754 775 790 796 798 808 812 816 856 1240 1302", "structure_Å": "Ru1 0.00 0.00 2.16; F2 -2.26 2.24 3.15; P3 -1.87 0.71 3.09; F4 -2.02 0.43 4.64; F5 -3.32 0.14 2.70; F6 1.53 2.59 3.56; P7 1.40 1.01 3.56; F8 1.19 0.84 5.12; F9 2.94 0.67 3.52; F10 -1.01 -3.15 2.74; P11 0.01 -1.97 3.13; F12 -0.32 -2.00 4.68; F13 1.32 -2.85 3.22; H14 1.63 -0.52 1.29; H15 0.12 1.81 1.19; Al(s) 1.25 0.86 -0.10; Al(s) -1.24 -0.90 0.00; Ru(s) -1.21 1.73 0.05; Ru(s) 1.25 -1.73 0.04"}}, "notes": ["Whatever has over nine atoms other than H is in a wider cell than the rest. Each energy is taken against its own cell's clean slab."], "run_times": ["a search for a fragment's poses with the learned potential PET-MAD (127 atoms): 1,373 s on 16 vCPUs (Intel Xeon).", "a search for a step's saddles with the learned potential PET-MAD (127 atoms): 2,411 s on 16 vCPUs (Intel Xeon).", "rev-vdW-DF2 search for a saddle and its ends in our DFT code, with the learned potential PET-MAD choosing the steps, 2 runs (127 atoms): 664 to 2,605 s each on 16 vCPUs (AMD EPYC).", "rev-vdW-DF2 relaxation of a slab in our DFT code (112 atoms): 59 s on 16 vCPUs (Intel Xeon).", "rev-vdW-DF2 single point on a slab in our DFT code, with a search for lower electronic states, 3 runs (112 to 127 atoms): 43 to 1,091 s each on 16 vCPUs (AMD EPYC, Intel Xeon).", "r²SCAN+rVV10 single point on a slab in our DFT code, with a search for lower electronic states, 2 runs (112 to 127 atoms): 177 to 306 s each on 16 vCPUs (AMD EPYC, Intel Xeon).", "optB88-vdW single point on a slab in our DFT code, with a search for lower electronic states, 2 runs (112 to 127 atoms): 73 to 302 s each on 16 vCPUs (AMD EPYC, Intel Xeon).", "RPBE single point on a slab in our DFT code, with a search for lower electronic states, 2 runs (112 to 127 atoms): 69 to 144 s each on 16 vCPUs (AMD EPYC, Intel Xeon).", "searches for saddles and their ends with a learned potential, and not DFT (127 atoms): 21 s on one shared H100.", "rev-vdW-DF2 force constants of an adsorbate by finite differences in our DFT code, 3 runs (127 atoms): 1,281 to 1,603 s each on 16 vCPUs (Intel Xeon)."]}